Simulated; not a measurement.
{"formula": "PdPt3Sb2", "space_group": "C2/m", "property": "band gap", "method": {"name": "HSE06, without phonons or spin–orbit coupling, but for the values that name the coupling", "program": "dft", "known_error": "In our tests HSE06 closed several narrow gaps, of up to 0.3 eV, and an optical one of 0.75 eV. A zero can also be false where the real crystal has a lower symmetry."}, "structure": {"cell": {"a": 15.998, "b": 4.079, "c": 6.751, "beta": 97.62}, "sites": [["Pd", "4i", 0.1432, 0, 0.246], ["Pt", "4i", 0.0595, 0, 0.6653], ["Pt", "4i", 0.3289, 0, 0.4663], ["Pt", "4i", 0.3675, 0, 0.0478], ["Sb", "4i", 0.2279, 0, 0.7756], ["Sb", "4i", 0.468, 0, 0.7554]], "relaxed_in": "r²SCAN", "starting_structure": "a calculated one from the Alexandria database"}, "values": {"band_gap_eV": 0.0, "band_gap_with_spin_orbit_eV": 0.0}, "ground_state": {"method": "r²SCAN", "program": "dft", "energy_above_hull_meV_per_atom": 94, "band_gap_eV": 0.0, "band_gap_with_spin_orbit_eV": 0.0, "magnetic_order": "none"}, "notes_on_the_results": {"notes": ["When HSE06 is made self-consistent with spin–orbit coupling, there is still no gap."]}, "run_times": {"this_property": ["HSE06 single point with band energies (12 atoms, 80 k-points, bands at 9 k-points): 67 s on 16 vCPUs (Intel Xeon).", "r²SCAN+SOC single point with band energies (12 atoms, 150 k-points, with a search for the band edges over many further k-points): 49 s on 16 vCPUs (Intel Xeon).", "HSE06+SOC single point with band energies (12 atoms, 80 k-points, bands at 3 k-points): 6.4 min on 32 vCPUs (Intel Xeon).", "Together these used 3.9 vCPU-hours."]}}